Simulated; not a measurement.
{"formula": "Cu5Au4Ga", "space_group": "P-1", "property": "plasma frequency and Fermi velocity", "method": {"name": "r²SCAN", "program": "The DFT code and BoltzTraP2 26.3.1", "known_error": "In our tests on 28 metals, its plasma frequencies missed the measured ones by 13% in the median and were mostly too high, most of all in the magnets Fe and FeSn, at 1.7 and 2.6 times the measured."}, "notes": ["BoltzTraP2 interpolated the bands from 5672 irreducible k-points. The sums over the Fermi surface are at 300 K, without spin–orbit coupling. The plasma frequency is Drude's, unscreened. All electrons are taken to have one mean free path λ, which isn't calculated. Correlations that make electrons heavier are left out."], "values": {"plasma_frequency_eV": 6.99, "rms_fermi_velocity_1e5_m_per_s": 9.76, "resistivity_times_mean_free_path_1e-16_ohm_m2": 10.2, "lowest_plasma_frequency_eV": 6.58, "highest_plasma_frequency_eV": 7.5, "resistivity_times_mean_free_path_along_best_axis_1e-16_ohm_m2": 9.09, "resistivity_times_mean_free_path_along_worst_axis_1e-16_ohm_m2": 11.3}, "structure": {"cell": {"a": 4.625, "b": 5.384, "c": 6.233, "alpha": 76.44, "beta": 74.42, "gamma": 77.12}, "sites": [["Cu", "1a", 0, 0, 0], ["Cu", "2i", 0.216, 0.2894, 0.6082], ["Cu", "2i", 0.4042, 0.0942, 0.193], ["Au", "2i", 0.1939, 0.8023, 0.6128], ["Au", "2i", 0.3713, 0.6085, 0.2036], ["Ga", "1c", 0, 0.5, 0]], "relaxed_in": "r²SCAN", "starting_structure": "a calculated one from the Alexandria database"}, "ground_state": {"method": "r²SCAN", "program": "dft", "energy_above_hull_meV_per_atom": 21, "magnetic_order": "none"}, "notes_on_the_results": {"notes": ["The plasma frequency is 7.50 eV at 8° from a, 6.88 at 4° from the normal to the ab plane and 6.58 at 6° from b, with a root mean square of 6.99. On their own k-mesh, these sums have 0.28 states per eV and atom at the Fermi level.", "The resistivity times λ is 9.09 × 10⁻¹⁶ Ω m² at 7° from a, 10.6 at 13° from the normal to the ab plane and 11.3 at 8° from the normal to the ac plane, with a harmonic mean of 10.2."]}, "run_times": {"this_property": ["r²SCAN single point with band energies, 15 runs (10 atoms, 360 k-points): from 19 s (bands at 320 k-points) to 33 s (bands at 810 k-points) on 16 vCPUs (AMD EPYC), summing to 7.0 min.", "BoltzTraP2, band interpolation and Boltzmann transport, 3 runs (10 atoms, 6 bands): from 11 s (282 irreducible k-points) to 26 s (2,024 irreducible k-points) on 4 vCPUs (AMD EPYC), summing to 50 s.", "BoltzTraP2, band interpolation and Boltzmann transport (10 atoms, 6 bands, 5,672 irreducible k-points): 84 s on 32 vCPUs (AMD EPYC).", "Together these used 2.7 vCPU-hours."]}}